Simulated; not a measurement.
{"formula": "BaHgSe2", "space_group": "Pmc2_1", "property": "point defect", "of": {"defect": "Mn on Hg's site", "site": ["Hg", "2b", 0.5, 0.1433, 0.5066]}, "method": {"name": "HSE06 supercell at one k-point, with the atoms held where r²SCAN+rVV10 left them after a search in PBEsol, and corrected for its size", "program": "VASP 6.6.1, with our DFT code for the band gap and the permittivities, and pydefect 0.10.1 for the correction", "known_error": "Twelve levels of V to Ni in five semiconductors, none an oxide or halide, lay 0.2 eV too near the valence band on average and up to 0.75."}, "notes": ["Charges from +3 to −1 were calculated, in a supercell of 64 atoms whose images lie 11.6 Å apart. There, at one mean-value k-point, away from Γ, VASP relaxed 31 defect structures with PBEsol, and then, with r²SCAN+rVV10, the best at each charge that the defect held. A relaxation stops, often at its first step in the second functional, once it is predicted to gain under 4 meV more in the first or 8 meV in the second, and that gain is counted. One that runs out of steps may have up to 50 meV left. The size correction (after Kumagai and Oba) uses a static permittivity of 13.6 to 16.4 by axis. Of two sites it is on the one that is lowest at a charge of +3, by 0.14 eV in PBEsol. Its other charges were started only there, and on another site its levels may differ.", "Where Mn has a partly filled d or f shell, its levels are less sure, since its structures and spins come from semilocal functionals, and a hybrid too can misplace such a shell.", "Only the nearest neighbours are listed, so longer bonds may be left out.", "The remaining notes are on the crystal's structure and ground state.", "Without spin–orbit coupling, a narrow gap in r²SCAN+rVV10 of a compound of Sb, Te, Hg or Tl can be too wide as well as too narrow."], "caution": "Some of these results are doubtful; see the notes after them.", "structure": {"cell": {"a": 4.374, "b": 14.906, "c": 7.608}, "sites": [["Ba", "2a", 0, 0.1012, 0], ["Ba", "2a", 0, 0.3916, 0.3201], ["Hg", "2b", 0.5, 0.1433, 0.5066], ["Hg", "2b", 0.5, 0.3515, 0.8395], ["Se", "2a", 0, 0.2263, 0.621], ["Se", "2b", 0.5, 0.0164, 0.2755], ["Se", "2b", 0.5, 0.2603, 0.1116], ["Se", "2b", 0.5, 0.4701, 0.6113]], "relaxed_in": "r²SCAN+rVV10", "starting_structure": "a measured one from the Crystallography Open Database"}, "values": {"host_band_gap_eV": 1.56, "stable_charges": [1, 0], "transition_levels": [{"charges": "+1/0", "above_valence_band_eV": 0.07, "below_conduction_band_eV": 1.49}]}, "ground_state": {"method": "r²SCAN+rVV10", "program": "our DFT code", "energy_above_hull_meV_per_atom": 0, "magnetic_order": "none"}, "notes_on_the_results": {"notes": ["VASP then ran HSE06 on five of the defect's structures and on the perfect cell, with the atoms held. Those are the states that were stable in r²SCAN or might become so, with any other spin that lay lowest in PBEsol but that neither of the two could hold, and the hybrid hasn't tested any other charge. The valence-band top is the perfect cell's highest level, moved by r²SCAN's step from its k-point to the true top, and the gap of 1.6 eV is HSE06's by our DFT code. These values leave out spin–orbit coupling, which narrows the ground state's gap by 0.08 eV.", "As the Fermi level rises through the gap, the defect's charge goes from +1 to 0. (+1/0) lies 0.07 eV above the valence-band top and 1.49 eV below the conduction-band bottom. No negative state was found to be stable in the gap (though the crossing (0/−1) lies only 0.32 eV inside the conduction band).", "Counting from the valence-band top, the study from r²SCAN+rVV10's energies, in the same gap, has (+2/+1) at 0.07 eV; (+1/0) at 0.35 eV.", "At a charge of +1, with four unpaired electrons and 89% of the atoms' spin on one Mn, it has 4 Se at 2.39 to 2.51 Å, where Hg had 4 Se at 2.58 to 3.14 Å, and lies 0.6 Å off the site. At a charge of 0, with five unpaired electrons and 97% of the atoms' spin on one Mn, it has 4 Se at 2.47 to 2.64 Å, where Hg had 4 Se at 2.58 to 3.14 Å, and lies 0.4 Å off the site.", "In r²SCAN another spin lay about as low at a charge of +2. The hybrid may not have been run with that spin, so such a charge may be more stable than it seems here.", "The level (+1/0) lies so near the valence-band top that the charge +1 may not be stable."]}, "run_times": {"this_property": ["Our DFT code, r²SCAN single point, 2 runs (16 atoms): 19 s (24 k-points) and 53 s (80 k-points) on 4 vCPUs (AMD EPYC).", "Our DFT code, r²SCAN single point with band energies (16 atoms, 24 k-points, bands at 44 k-points): 22 s on 16 vCPUs (Intel Xeon).", "Our DFT code, r²SCAN single point with band energies, 2 runs (16 atoms, 24 k-points): 22 s (bands at 7 k-points) and 26 s (bands at 8 k-points) on 4 vCPUs (AMD EPYC).", "Our DFT code, HSE06 single point with band energies (16 atoms, 30 k-points, bands at 2 k-points): 3.6 min on 32 vCPUs (Intel Xeon).", "Our DFT code, r²SCAN single point with band energies (16 atoms, 40 k-points, bands at 4 k-points): 28 s on 4 vCPUs (AMD EPYC).", "Our DFT code, r²SCAN DFPT Γ-point phonons, permittivity and Born charges with their ground state (16 atoms, 60 k-points, 180-point k-mesh for the density and further k-points of its own for the field's response): 4.5 min on 16 vCPUs (AMD EPYC).", "pydefect, finite-size charge corrections, 36 runs: 1 to 3 s each on 4 vCPUs, summing to 81 s.", "Its runs, timed or not, include those on the perfect crystal, and the semilocal search for the defect's structures."]}}